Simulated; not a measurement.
{"conductor": "PtAl2 (fluorite)", "space_group": "Fm-3m (225)", "shape": "a free-standing wire along [100]", "atoms_in_the_bare_cut's_repeat": "Al16Pt8", "nominal_diameter_nm_at_r²SCAN's_lattice": 0.94, "series": ["The wires of PtAl2 (fluorite) along [100]"], "about": "The ballistic conductance counts the channels that are open along the current, with the atoms at rest. It's the most that this perfect periodic structure could pass, with ideal contacts, and isn't a resistivity: a real line conducts far less once it's longer than a mean free path, and roughness can scatter its surface's states most.", "method": "Plane-wave PAW DFT in VASP, in r²SCAN, PBEsol, RPBE and PBEsol+SOC, at 450 eV, with the datasets Al and Pt, about 11 Å of vacuum and no dipole correction. The structure is r²SCAN's, and in PBEsol and RPBE it's scaled evenly to that method's own bulk volume, without being relaxed again. PBEsol+SOC adds spin–orbit coupling to PBEsol's converged potential, without further self-consistency. The self-consistent run, which gives the work function, has a Gaussian smearing of 0.06 eV, and k-points that span 60 Å or more. In its fixed potential we took the bands and their slopes at 33 k-points in r²SCAN, on a mesh that is 3 times as fine near the Fermi level. Our own script then continued each level linearly across its cell of that mesh, found the chemical potential at 300 K, and averaged the number of open channels over the electrons' energies. The bulk's values are calculated likewise, along the same direction. The nominal diameter and cross-section are those of a cylinder that holds the conductor's atoms at the bulk's mean volume for an atom. The excess energy is at 0 K, over as much of the bulk crystal as its atoms make. 1 fΩ m² is 10⁻¹⁵ Ω m², and one quantum is 77.5 µS.", "structure_found_by": "Of the round cuts of about this diameter through the crystal, we took the one that breaks the fewest bonds for its girth and keeps near the formula, by a count of bonds and not by DFT. It keeps r²SCAN's bulk lattice along its axis, in the shortest repeat. PBEsol relaxed all its atoms, both as cut and from a shaken start with no symmetry. The shaken one ended no lower, to within 8 meV, so r²SCAN then relaxed the other. Longer repeats and other packings weren't searched, so it needn't be the lowest form, and a real wire might reconstruct or break up. r²SCAN's relaxation has 0.1 eV of smearing, and k-points that span 80 Å or more. With those it also tried a start with parallel moments and one with mixed signs. No moment of 0.1 μB stayed that lowers the cell by 3 meV, so the final runs start with no spin. r²SCAN was also searched again with its final run's settings, from parallel and mixed moments, and the lowest settled state is taken if it's over 3 meV lower, in that method alone and with no further relaxation.", "tests": "Our sums gave free electrons' exact conductance within 1% in one, two and three dimensions, but they can miscount at a node or a small gap, usually upwards, unless the mesh there is very fine. Several metals' bulk conductances are within about 1% of those that a second code, our DFT code, gave by another method, and CoSi's and CuAl2's within 3%. A finer mesh moved most tested bulks' by at most about 1%. In six wires, of Cu, Ru, Mo, NiAl, CoSi and NbAs, a cutoff of 600 eV, 5 Å more vacuum or denser k-points in the self-consistent run moved r²SCAN's conductance by at most 1.3%, its excess energy by 0.2% and its work function by 0.09 eV (2%). Two other settings matter more. ", "lab_check": "The conductance hasn't been checked against measurements. The work functions missed our check, on 24 clean faces of ten elements, in films of 1.5 nm or more, against Derry, Kern and Worth's recommended values (as arXiv:1902.07811 quotes them). On average r²SCAN's were 0.28 eV (5.9%) off, PBEsol's 0.20 eV (4.2%) and RPBE's 0.41 eV (8.7%), mostly too low, where our mark was 5%. Their changes between faces were 38 to 43% off, against a mark of 35%, though about 89% had the right sign.", "results": {"r²SCAN": {"ballistic_conductance_along": {"[100]": {"in_quanta_of_2e2_over_h": 5.19, "per_area_of_the_cross_section_per_fOhm_m2": 0.577, "the_bulk's_per_fOhm_m2": 0.921, "over_the_bulk's": 0.627, "quanta_with_the_chemical_potential_shifted_by_eV": {"-0.2": 3.14, "-0.1": 4.56, "+0.1": 5.96, "+0.2": 6.66}, "conductivity_over_the_bulk's_if_all_states_had_one_lifetime": 0.427}}, "density_of_states_at_the_chemical_potential_per_eV_and_atom_of_the_conductor": 0.309, "the_bulk's_density_of_states": 0.376, "work_function_eV": 4.09, "excess_energy_eV_per_atom": 0.753, "excess_energy_per_nominal_surface_J_m2": 1.66}, "PBEsol": {"lengths_scaled_by": 0.9993, "ballistic_conductance_along": {"[100]": {"in_quanta_of_2e2_over_h": 5.37, "per_area_of_the_cross_section_per_fOhm_m2": 0.599, "the_bulk's_per_fOhm_m2": 0.922, "over_the_bulk's": 0.649, "quanta_with_the_chemical_potential_shifted_by_eV": {"-0.2": 3.06, "-0.1": 4.23, "+0.1": 6.24, "+0.2": 6.95}, "conductivity_over_the_bulk's_if_all_states_had_one_lifetime": 0.419}}, "density_of_states_at_the_chemical_potential_per_eV_and_atom_of_the_conductor": 0.38, "the_bulk's_density_of_states": 0.392, "work_function_eV": 4.12, "excess_energy_eV_per_atom": 0.767, "excess_energy_per_nominal_surface_J_m2": 1.69}, "RPBE": {"lengths_scaled_by": 1.0129, "ballistic_conductance_along": {"[100]": {"in_quanta_of_2e2_over_h": 5.27, "per_area_of_the_cross_section_per_fOhm_m2": 0.572, "the_bulk's_per_fOhm_m2": 0.899, "over_the_bulk's": 0.636, "quanta_with_the_chemical_potential_shifted_by_eV": {"-0.2": 3.04, "-0.1": 3.96, "+0.1": 6.65, "+0.2": 6.96}, "conductivity_over_the_bulk's_if_all_states_had_one_lifetime": 0.405}}, "density_of_states_at_the_chemical_potential_per_eV_and_atom_of_the_conductor": 0.378, "the_bulk's_density_of_states": 0.403, "work_function_eV": 3.98, "excess_energy_eV_per_atom": 0.623, "excess_energy_per_nominal_surface_J_m2": 1.34}, "PBEsol+SOC": {"lengths_scaled_by": 0.9993, "ballistic_conductance_along": {"[100]": {"in_quanta_of_2e2_over_h": 5.03, "per_area_of_the_cross_section_per_fOhm_m2": 0.561, "the_bulk's_per_fOhm_m2": 0.869, "over_the_bulk's": 0.645, "quanta_with_the_chemical_potential_shifted_by_eV": {"-0.2": 3.01, "-0.1": 3.19, "+0.1": 4.94, "+0.2": 3.19}, "conductivity_over_the_bulk's_if_all_states_had_one_lifetime": 0.334}}, "density_of_states_at_the_chemical_potential_per_eV_and_atom_of_the_conductor": 0.434, "the_bulk's_density_of_states": 0.395}}, "agreement_on_the_conductance_per_area": {"[100]": {"range_across_methods_as_percent_of_their_mean": 7, "it_is": "below the bulk's in every method"}}, "inside_the_wire": {"about": "In r²SCAN. The shares of the conductance along [100] weigh each state by its projections on the atoms' spheres, which favour d orbitals.", "a_bond_joins_atoms_of_the_ideal_cut_within_A": 3.07, "percent_of_the_bulk's_bonds_lost": 27, "mean_change_in_a_bond's_length_percent": -2.1, "widest_distance_across_between_nuclei_A": 8.6, "percent_of_atoms_that_lost_a_bond": 75, "percent_of_the_conductance_on_those": 79}, "structure_in_r²SCAN": {"repeat_A": [[5.9, 0.0, 0.0]], "currents'_directions": {"[100]": [1.0, 0.0, 0.0]}, "atoms_A": [["Pt", 0.0, 3.853, 7.496], ["Al", 4.425, 5.984, 7.608], ["Al", 1.475, 5.984, 7.608], ["Al", 4.425, 3.966, 9.626], ["Al", 1.475, 3.966, 9.626], ["Pt", 2.95, 6.097, 9.738], ["Al", 4.326, 4.046, 5.581], ["Al", 1.574, 1.939, 7.688], ["Al", 1.574, 4.046, 5.581], ["Al", 4.326, 1.939, 7.688], ["Pt", 2.95, 6.081, 5.558], ["Pt", 2.95, 1.916, 9.723], ["Pt", 0.0, 8.034, 7.511], ["Pt", 0.0, 3.869, 11.676], ["Al", 4.524, 8.011, 9.546], ["Al", 1.376, 8.011, 9.546], ["Al", 1.376, 5.904, 11.653], ["Al", 4.524, 5.904, 11.653], ["Pt", 2.95, 2.021, 5.663], ["Al", 4.425, 8.006, 5.586], ["Al", 4.425, 1.944, 11.648], ["Al", 1.475, 1.944, 11.648], ["Al", 1.475, 8.006, 5.586], ["Pt", 0.0, 7.929, 11.571]]}, "run_times": ["r²SCAN relaxation of a bulk crystal, in VASP, 2 runs (3 atoms): 27 to 54 s each on 16 vCPUs (Intel Xeon).", "r²SCAN bands of a bulk crystal, in VASP (3 atoms): 103 s on 32 vCPUs (Intel Xeon).", "PBEsol relaxation of a bulk crystal, in VASP, 2 runs (3 atoms): 10 to 24 s each on 16 vCPUs (Intel Xeon).", "PBEsol bands of a bulk crystal, in VASP (3 atoms): 41 s on 32 vCPUs (AMD EPYC).", "RPBE relaxation of a bulk crystal, in VASP, 2 runs (3 atoms): 9 to 19 s each on 16 vCPUs (AMD EPYC, Intel Xeon).", "RPBE bands of a bulk crystal, in VASP (3 atoms): 67 s on 32 vCPUs (AMD EPYC).", "PBEsol bands with spin–orbit coupling of a bulk crystal, in VASP (3 atoms): 295 s on 32 vCPUs (Intel Xeon).", "PBEsol relaxation of a wire, in VASP, 2 runs (24 atoms): 227 to 243 s each on 32 vCPUs (AMD EPYC).", "r²SCAN relaxation of a wire, in VASP (24 atoms): 377 s on 32 vCPUs (AMD EPYC).", "r²SCAN single point of a wire, in VASP, 4 runs (24 atoms): 687 to 1,184 s each on 32 vCPUs (AMD EPYC).", "r²SCAN bands of a wire, in VASP (24 atoms): 1,236 s on 32 vCPUs (AMD EPYC).", "r²SCAN single point of a bulk crystal, in VASP (3 atoms): 79 s on 16 vCPUs (AMD EPYC).", "PBEsol bands of a wire, in VASP (24 atoms): 691 s on 32 vCPUs (AMD EPYC).", "PBEsol single point of a bulk crystal, in VASP (3 atoms): 28 s on 16 vCPUs (AMD EPYC).", "RPBE bands of a wire, in VASP (24 atoms): 569 s on 32 vCPUs (AMD EPYC).", "RPBE single point of a bulk crystal, in VASP (3 atoms): 34 s on 16 vCPUs (Intel Xeon).", "PBEsol bands with spin–orbit coupling of a wire, in VASP (24 atoms): 2,370 s on 32 vCPUs (AMD EPYC)."]}